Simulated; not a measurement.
{"formula": "La5In3S", "space_group": "P-1", "property": "magnetic moments under pressure", "method": {"name": "r²SCAN, from cells of slightly less and more volume with the shape and atoms relaxed, at 0 K", "program": "dft", "known_error": "In our tests of r²SCAN on three strongly magnetic metals, the net moment's fall with pressure was within 12% of the measured one in two of them, but three times too small in YFe₂, and in 29 crystals whose d ln m/d ln V was 1 or more, another meta-GGA found no magnetic order in half, and typically differed by a factor of two in the rest."}, "caution": "Some of these results are doubtful; see the notes after them.", "values": {"log_moment_slope_with_log_volume": null, "hydrostatic_bulk_modulus_GPa": 44.6}, "structure": {"cell": {"a": 6.794, "b": 9.763, "c": 9.792, "alpha": 119.91, "beta": 90.85, "gamma": 91.63}, "sites": [["La", "2i", 0.0163, 0.3141, 0.6775], ["La", "2i", 0.2397, 0.7558, 0.0007], ["La", "2i", 0.2448, 0.9961, 0.754], ["La", "2i", 0.2644, 0.2445, 0.241], ["La", "2i", 0.4844, 0.3492, 0.6488], ["In", "2i", 0.1935, 0.5993, 0.5931], ["In", "2i", 0.2886, 0.9913, 0.3958], ["In", "2i", 0.2922, 0.403, 1.0017], ["S", "1a", 0, 0, 0], ["S", "1d", 0.5, 0, 0]], "relaxed_in": "r²SCAN", "starting_structure": "a guess, made by putting other elements into another crystal's structure, and relaxing or resizing it with learned potentials"}, "ground_state": {"method": "r²SCAN", "program": "dft", "energy_above_hull_meV_per_atom": 14, "magnetic_order": "ferromagnetic", "kind_of_order_is_decided_in_this_method": false}, "notes_on_the_results": {"notes": ["With 2% less and more volume (steps of 0.02 in ln V), and the shape and atoms relaxed, in the same magnetic order, the pressure changes by +0.93 and −0.85 GPa, which is a bulk modulus of 44.6 GPa. Each 1% of volume changes a by 0.55%, b by 0.22% and c by 0.23%, and the angles too.", "The integral of the spin density's size, which is 0.10 μB per atom, changes by −1.98% when squeezed and by +0.04% when stretched. Those make no single slope, as where the spin state changes. The squeezed side alone gives a d ln m/d ln V of 0.99 and the stretched side 0.02, and neither counts as a result.", "Its elastic constants didn't settle whether the structure is mechanically stable, and these results are for it with its symmetry kept.", "The remaining notes are on the crystal's structure and ground state.", "The magnetic order is undecided, since the lowest states are too close to rank with confidence. DFT often gives a metal weak moments that the real one lacks, so this one's may not be real."]}, "run_times": {"this_property": ["r²SCAN relaxation in a fixed cell, 11 runs (18 atoms, 180 k-points, spin-polarised): from 12 min (3 steps) to 25 min (4 steps) on 16 vCPUs (Intel Xeon), summing to 3.3 h."]}}